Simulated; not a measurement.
{"formula": "Y4IrZn3", "space_group": "P4/mmm", "property": "orbital make-up of the electronic states", "method": {"name": "r²SCAN, with Löwdin's projections of the states", "program": "our DFT code", "known_error": "In our tests on 61 crystals, our DFT code and VASP agreed within 0.05 eV on a centre and 1 point on a share nine times in ten, but another choice of orbitals often changes a share by 10 to 60% of itself, and typically moves a centre by 0.1 eV, or by 0.3 for an early metal's d and 0.7 for a metal's p."}, "notes": ["Our DFT code projects the states on free atoms' orbitals, made orthogonal by Löwdin's method, and our own script averages over energy, so counts and shares are approximate.", "A shell's centre is the mean energy of the middle 80% of its filled states, over all its element's atoms, and its marks are the means around their 10% and 90% points. Its count includes its share of the bonds, so a formally empty shell has one too.", "In our tests against measurement (in arXiv:1505.05245 and arXiv:2007.11150), r²SCAN put the d states of Zn and Cd 1.6 to 3.2 eV too high.", "Energies are from the Fermi level, and states are counted down to −12 eV, or −17 for Y 4d and Zn 3d. A shell may have gaps between its marks, so its centre is a mean and needn't be a level. Weight in a distant band can pull a mark far out, and the centre too.", "Densities of states are of both spins, and are converged to about 5%, except beside narrow peaks and in dips. Those at the Fermi level are averaged over about 0.1 eV, so beside a steep edge they take in its tail.", "The rest of the states lies in shells that aren't named, such as most elements' outer s, or in no orbital, as between the atoms. Most metals' empty p shells aren't projected on, so their neighbours' counts and shares take in part of that weight.", "The d shell of Y is wide enough to take in part of the neighbours' states, so its weight in the filled states and at the Fermi level can be too high.", "These states are calculated without spin–orbit coupling, which would split Ir 5d."], "values": {"filled_shells": {"Y 4d": {"electrons_per_atom": 2.4, "centre_eV": -2.02, "lower_mark_eV": -4.6, "upper_mark_eV": -0.3}, "Ir 5d": {"electrons_per_atom": 8.1, "centre_eV": -2.48, "lower_mark_eV": -3.4, "upper_mark_eV": -1.3}, "Zn 3d": {"electrons_per_atom": 9.9, "centre_eV": -7.25, "lower_mark_eV": -7.3, "upper_mark_eV": -7.1}}, "states_at_the_fermi_level_per_eV_per_atom": 0.67, "mean_states_per_eV_per_atom_in_ranges_from_the_fermi_level": {"−1.5 to 0 eV": 0.63, "−0.3 to 0 eV": 0.6, "0 to 0.3 eV": 0.73, "0 to 1.5 eV": 0.59}, "shares_at_the_fermi_level_percent": {"Y 4d": 66, "Ir 5d": 11, "Zn 3d": 1, "the rest": 23}, "states_at_the_fermi_level_per_eV_per_atom_of_its_element": {"Y 4d": 0.88, "Ir 5d": 0.57, "Zn 3d": 0.017}}, "structure": {"cell": {"a": 3.518, "c": 14.147}, "sites": [["Y", "2g", 0, 0, 0.1157], ["Y", "2g", 0, 0, 0.3724], ["Ir", "1c", 0.5, 0.5, 0], ["Zn", "1d", 0.5, 0.5, 0.5], ["Zn", "2h", 0.5, 0.5, 0.2479]], "relaxed_in": "r²SCAN", "starting_structure": "a calculated one from the Alexandria database"}, "ground_state": {"method": "r²SCAN", "program": "our DFT code", "energy_above_hull_meV_per_atom": 33, "magnetic_order": "none"}, "notes_on_the_results": {"notes": ["Within 1.5 eV of the Fermi level the density of states, per eV and atom and averaged over about 0.1 eV, is highest (1.02) at the upper end of that range. Within 1.5 eV of the Fermi level it is lowest (0.36) at +1.00 eV."]}, "run_times": {"this_property": ["Our DFT code, r²SCAN single point with density of states (8 atoms, 300 k-points, 1,805-point k-mesh for the density of states): 15 s on 16 vCPUs (AMD EPYC)."]}}